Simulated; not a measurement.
{"formula": "Sc2Zr", "space_group": "C2/c", "property": "Bader charges", "method": {"name": "r²SCAN, with Bader's analysis of the density", "program": "our DFT code", "known_error": "In our tests on over 100 crystals, our DFT code's and VASP's mean charges of an element differed by 0.01 e in the median, and by about 0.3 e at most, in perchlorates, where our DFT code's match a calculation with all the electrons."}, "notes": ["A Bader charge is not an oxidation state: in a salt it's usually smaller, and in an alloy it also counts how the atoms share the space.", "Our own script averages the atoms' charges, and gives any maximum of the density on a bond between two like atoms of a non-metal or metalloid to those atoms.", "Electrons between the atoms, as in an electride, count as an atom's unless the density has a maximum there."], "caution": "The crystal's structure or ground state is in some doubt; see the notes after the results.", "values": {"mean_charges_e": {"Sc": 0.97, "Zr": -1.93}, "mean_basin_volumes_Å3": {"Sc": 16.1, "Zr": 40.2}}, "structure": {"cell": {"a": 9.873, "b": 5.731, "c": 6.059, "beta": 122.26}, "sites": [["Sc", "8f", 0.1657, 0.0869, 0.2383], ["Zr", "4e", 0, 0.5766, 0.25]], "relaxed_in": "r²SCAN", "starting_structure": "a calculated one from the Open Quantum Materials Database"}, "ground_state": {"method": "r²SCAN", "program": "our DFT code", "energy_above_hull_meV_per_atom": 18, "magnetic_order": "antiferromagnetic", "kind_of_order_is_decided_in_this_method": false}, "notes_on_the_results": {"notes": ["The remaining notes are on the crystal's structure and ground state.", "Another structure of this formula, one from the Materials Project in space group C2/m, lies 13 meV per atom below the crystal.", "The magnetic order is undecided, since the lowest states are too close to rank with confidence. DFT often gives a metal weak moments that the real one lacks, so this one's may not be real."]}, "run_times": {"this_property": ["Our DFT code, r²SCAN single point with Bader charges (6 atoms, 648 k-points, spin-polarised): 69 s on 16 vCPUs (AMD EPYC)."]}}